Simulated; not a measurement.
{"subject": "β-Ga₂O₃ with Se on 2.78% of the O sites (1.6×10²¹ cm⁻³)", "series": ["Dopants on 2.78% of the O sites of β-Ga₂O₃ (1.6×10²¹ cm⁻³)", "Se on O in β-Ga₂O₃"], "host": {"name": "β-Ga₂O₃", "space_group": "C2/m", "conventional_vectors_ang": {"a": [12.256, 0.0, 0.005], "b": [0.0, 3.04, 0.0], "c": [-1.389, 0.0, 5.641]}, "about": "Its lattice was relaxed beforehand in our DFT code, with r²SCAN.", "conduction_edge_at": "Γ", "valence_edge_at": "a point 0.70 Å⁻¹ from Γ"}, "cell": {"about": "One neutral dopant in a periodic cell with the undoped lattice, so the dopants form an ordered array, all of them substitutional, with no pairs, clusters or compensating defects. It doesn't show whether so much can be dissolved, or how much of it would be active in a real sample. In particular, one neutral dopant can't form a negative DX centre by taking another's electron.", "formula": "Ga24O35Se", "nearest_dopants_apart_ang": 8.7, "vectors_ang": [[4.74, 4.56, 5.643], [-4.74, 4.56, -5.643], [-7.517, 4.56, 5.638]]}, "structure": {"method": "r²SCAN in VASP 6.6.1 (our patched build), on a k-mesh of 3×3×3, through Γ, with our own optimiser. PBEsol first relaxed 8 starts with no symmetry in a cell of 60 atoms: the dopant on each of the 3 distinct sites, and on the best one or two, with its neighbours moved out or in, with a bond broken in either of two ways, and shaken. r²SCAN then relaxed the lowest few there, each with the symmetry that it nearly had, and the best once more with no symmetry and a bond stretched. A form with less symmetry is taken only if it's lower by about 0.03 eV. In r²SCAN, a dopant whose valence differs from the replaced atom's began with a moment, and unless one is given lost it, or was lower without it. A hybrid's own relaxation, which wasn't run, might trap a carrier that this leaves free.", "site": "O 4i, beside 3 Ga (1 of them tetrahedral)", "point_group": "m", "keeps_the_site's_symmetry": true, "dopant's_move_ang": 0.52, "bonds_ang": ["Ga 2.259", "Ga 2.343", "Ga 2.343"], "the_replaced_atom's_bonds_ang": ["Ga 1.836", "Ga 1.945", "Ga 1.945"], "atoms_near_the_dopant_ang": ["Se 0.000 0.000 0.000", "Ga -1.096 0.000 -1.975", "Ga -0.901 1.622 1.431", "Ga -0.901 -1.622 1.431", "O 2.045 -1.560 -1.104", "O 2.045 1.560 -1.104", "O 1.064 1.577 2.101", "O 1.064 -1.577 2.101", "Ga 2.347 1.526 0.724", "Ga 2.346 -1.526 0.724", "O -1.008 0.000 2.740", "O 0.396 0.000 -3.054", "O -0.485 -3.081 0.188", "O -0.486 3.081 0.188", "Ga 2.269 0.000 -2.248", "O -2.003 1.566 -1.935", "O -2.003 -1.566 -1.935", "O -2.770 -1.528 0.985", "O -2.770 1.528 0.985", "O 3.346 0.000 1.019", "Ga 0.878 0.000 3.436", "Ga -0.953 3.042 -1.586", "Ga -0.953 -3.042 -1.586", "Ga -3.756 0.000 0.705"]}, "lattice_strain": {"method": "r²SCAN in VASP 6.6.1 (our patched build): the doped cell's stress, less the undoped cell's and corrected for the plane waves' cutoff and the forces left on its atoms, over the host's stiffness. This is the strain that would free the cell, to first order, averaged over the dopant's orientations. It includes the free carriers' own effect. The bands below are at the undoped lattice, and the gap's further change is the undoped host's under this strain, in r²SCAN.", "known_error": "Against measured lattices, for 17 dopants in Si, Ge, diamond, GaAs, GaSb and two oxides, the median error in the strain over the dopants' density was 0.25 Å³, or 9%, with every sign right, which passed our check. In those oxides, Nb's in SrTiO₃ was 1% too large, and Sn's in In₂O₃ 37% too small. It has no layered host.", "mean_linear_strain_percent": 0.802, "by_axis_percent": {"along a": 0.36, "along b": 0.753, "normal to a and b": 1.293}, "linear_strain_over_the_dopants'_density_ang3": 5.06, "gap's_further_change_eV": -0.194}, "bands": {"method": "Each method is a self-consistent run in VASP 6.6.1 (our patched build) on the structure above, with a Gaussian smearing of 0.08 eV and no spin–orbit coupling. Our own script unfolds its orbitals by projecting them on the host's Bloch states. A doped cell's band edge is where most of the weight of the host's edge state has gone, so the dopant's own states may lie in the gap beyond it. Where the dopant splits degenerate states, an edge or valley is the mean of those that fold onto one k-point of the cell. Changes are from the same cell with no dopant, and an edge's own shift is against the mean potential at the cores of the host's atoms beyond the dopant's neighbours. A share on an atom is that of the weight within all the atoms' spheres. Carriers count as free where over half of their orbital (or 35%, if that gives a whole number of them) lies on the host's few states nearest the edge, or nearly all on its nearest dozen, and the edge itself holds some. Two filled orbitals that share one such state evenly count as one. The plane waves reach 430 eV, with the PAW files Ga_d_GW, O_GW and Se_GW. The array folds host states near the conduction edge onto each other, and the dopant's self-consistent potential mixes them. The scattering potential is the root-mean-square matrix element between those that first become nearly level, about 1.21 eV from the edge and 0.67 Å⁻¹ apart, times the cell's volume. Where a second band is nearly level at the same wavevector, the mean includes the element with it too, which may be zero by symmetry. In the Born approximation the rate of scattering between them goes as its square. It isn't a mobility, and says nothing of scattering between other states. It's left out where the dopant mixes them strongly with further levels. Levels are from the doped cell's valence edge, and their ranges are over the k-points that were run. The dopant's own are the states with over a quarter of their weight on it, within the energies that were looked at.", "known_error": "For 11 isovalent dopants in tetrahedral hosts and In₂O₃, HSE06's change of gap, with the lattice free, always had the measured sign, and a median error of 0.02 eV, or 18% (15 to 34% in the meta-GGAs). It missed our check on the differences between one host's dopants. In our tests on F in ZnO and Al in Si, a cutoff of 620 eV with finer grids moved the meta-GGAs' change of gap, Fermi level and mass by at most 1%. For Al in 54 atoms of Si, a finer k-mesh moved HSE06's by 3%, 1% and under 1%. The array's shape matters. For 147 dopants in two shapes of cell, scaled to one concentration, r²SCAN's change of gap differed by a median of 0.012 eV (28% of it), and for one in ten by over 0.04 eV, or more than its own size. ", "HSE06, a screened hybrid": {"k_mesh": "2×2×2, shifted off Γ", "spin": "It was run without spin.", "outcome": "It gives no free carriers.", "undoped_gap_eV": 4.149, "gap_change_eV": 0.244, "conduction_edge": {"shift_eV": 0.132, "weight_kept_percent": 96, "on_the_dopant_percent": 1.8}, "valence_edge": {"shift_eV": -0.112, "weight_kept_percent": 77, "on_the_dopant_percent": 1.3, "split_between": [{"shift_eV": -0.13, "weight_percent": 49}, {"shift_eV": -0.074, "weight_percent": 27}, {"shift_eV": 1.074, "weight_percent": 12}]}, "gap_between_the_cell's_filled_and_empty_bands_at_the_k_points_run_eV": 3.194, "conduction_band_at_the_level_that_one_electron_for_each_dopant_would_reach": {"slope_over_the_undoped_band's": 1.01, "with_only_the_seven_nearest_put_down_to_the_array": 1.0, "with_the_array's_own_slowing": 1.0, "weight_kept_percent": 94, "on_the_dopant_percent": 2.0, "mostly_in_its_shell": "s", "on_the_replaced_atom_when_undoped_percent": 1.5}, "scattering_potential_for_electrons_eV_ang3": 24.0, "impurity_bands_in_the_gap": [{"range_at_its_few_k_points_eV": [0.5, 0.85], "on_the_dopant_percent": 31, "on_its_neighbours_percent": 12, "can_hold_electrons": 2}, {"range_at_its_few_k_points_eV": [0.87, 1.2], "on_the_dopant_percent": 40, "on_its_neighbours_percent": 9, "can_hold_electrons": 4}], "dopant's_own_levels": [{"shell": "p", "range_at_its_few_k_points_eV": [0.5, 1.17], "on_the_dopant_percent": 38}], "energies_looked_at_eV": [-1.1, 7.9], "notes": ["The cell's own gap is narrower than that between these edges, since other states lie between them.", "Its k-mesh is too coarse to give a wide band's mean level or filling, and may part one such band into several entries."]}, "r²SCAN, a meta-GGA": {"k_mesh": "4×4×4, shifted off Γ", "spin": "It was run without spin.", "outcome": "It gives no free carriers.", "undoped_gap_eV": 2.964, "gap_change_eV": 0.263, "conduction_edge": {"shift_eV": 0.139, "weight_kept_percent": 96, "on_the_dopant_percent": 1.6}, "valence_edge": {"shift_eV": -0.123, "weight_kept_percent": 71, "on_the_dopant_percent": 2.3, "split_between": [{"shift_eV": -0.132, "weight_percent": 59}, {"shift_eV": -0.074, "weight_percent": 11}, {"shift_eV": 0.777, "weight_percent": 15}]}, "gap_between_the_cell's_filled_and_empty_bands_at_the_k_points_run_eV": 2.315, "conduction_band_at_the_level_that_one_electron_for_each_dopant_would_reach": {"slope_over_the_undoped_band's": 1.01, "with_only_the_seven_nearest_put_down_to_the_array": 1.0, "with_the_array's_own_slowing": 0.99, "weight_kept_percent": 94, "on_the_dopant_percent": 2.0, "mostly_in_its_shell": "p", "on_the_replaced_atom_when_undoped_percent": 1.5}, "scattering_potential_for_electrons_eV_ang3": 23.0, "impurity_bands_in_the_gap": [{"mean_eV": 0.34, "range_eV": [0.1, 0.62], "filled_percent": 100, "on_the_dopant_percent": 25, "on_its_neighbours_percent": 10, "can_hold_electrons": 2}, {"mean_eV": 0.8, "range_eV": [0.63, 0.91], "filled_percent": 100, "on_the_dopant_percent": 36, "on_its_neighbours_percent": 8, "can_hold_electrons": 4}], "dopant's_own_levels": [{"shell": "p", "lies": "in the gap", "mean_eV": 0.72, "range_eV": [0.25, 0.9], "filled_percent": 100, "on_the_dopant_percent": 34}], "energies_looked_at_eV": [-1.1, 6.7], "notes": ["The cell's own gap is narrower than that between these edges, since other states lie between them."]}, "TASK, a meta-GGA made for band gaps": {"k_mesh": "4×4×4, shifted off Γ", "spin": "It was run without spin.", "outcome": "It gives no free carriers.", "undoped_gap_eV": 4.058, "gap_change_eV": 0.252, "conduction_edge": {"shift_eV": 0.127, "weight_kept_percent": 96, "on_the_dopant_percent": 1.6}, "valence_edge": {"shift_eV": -0.125, "weight_kept_percent": 72, "on_the_dopant_percent": 2.0, "split_between": [{"shift_eV": -0.136, "weight_percent": 54}, {"shift_eV": -0.084, "weight_percent": 17}, {"shift_eV": 0.857, "weight_percent": 15}]}, "gap_between_the_cell's_filled_and_empty_bands_at_the_k_points_run_eV": 3.324, "conduction_band_at_the_level_that_one_electron_for_each_dopant_would_reach": {"slope_over_the_undoped_band's": 1.01, "with_only_the_seven_nearest_put_down_to_the_array": 1.0, "with_the_array's_own_slowing": 1.0, "weight_kept_percent": 94, "on_the_dopant_percent": 1.8, "mostly_in_its_shell": "s", "on_the_replaced_atom_when_undoped_percent": 1.4}, "scattering_potential_for_electrons_eV_ang3": 28.0, "impurity_bands_in_the_gap": [{"mean_eV": 0.4, "range_eV": [0.16, 0.69], "filled_percent": 100, "on_the_dopant_percent": 27, "on_its_neighbours_percent": 10, "can_hold_electrons": 2}, {"mean_eV": 0.88, "range_eV": [0.7, 0.98], "filled_percent": 100, "on_the_dopant_percent": 37, "on_its_neighbours_percent": 8, "can_hold_electrons": 4}], "dopant's_own_levels": [{"shell": "p", "lies": "in the gap", "mean_eV": 0.77, "range_eV": [0.16, 0.98], "filled_percent": 100, "on_the_dopant_percent": 35}], "energies_looked_at_eV": [-1.1, 7.8], "notes": ["The cell's own gap is narrower than that between these edges, since other states lie between them."]}, "LAK, a meta-GGA made for gaps and bonding": {"k_mesh": "4×4×4, shifted off Γ", "spin": "It was run without spin.", "outcome": "It gives no free carriers.", "undoped_gap_eV": 3.243, "gap_change_eV": 0.279, "conduction_edge": {"shift_eV": 0.153, "weight_kept_percent": 95, "on_the_dopant_percent": 1.6}, "valence_edge": {"shift_eV": -0.126, "weight_kept_percent": 70, "on_the_dopant_percent": 2.4, "split_between": [{"shift_eV": -0.134, "weight_percent": 59}, {"shift_eV": -0.077, "weight_percent": 11}, {"shift_eV": 0.761, "weight_percent": 16}]}, "gap_between_the_cell's_filled_and_empty_bands_at_the_k_points_run_eV": 2.631, "conduction_band_at_the_level_that_one_electron_for_each_dopant_would_reach": {"slope_over_the_undoped_band's": 1.01, "with_only_the_seven_nearest_put_down_to_the_array": 1.0, "with_the_array's_own_slowing": 0.99, "weight_kept_percent": 94, "on_the_dopant_percent": 1.8, "mostly_in_its_shell": "p", "on_the_replaced_atom_when_undoped_percent": 1.4}, "scattering_potential_for_electrons_eV_ang3": 20.0, "impurity_bands_in_the_gap": [{"mean_eV": 0.32, "range_eV": [0.09, 0.6], "filled_percent": 100, "on_the_dopant_percent": 25, "on_its_neighbours_percent": 9, "can_hold_electrons": 2}, {"mean_eV": 0.78, "range_eV": [0.61, 0.89], "filled_percent": 100, "on_the_dopant_percent": 36, "on_its_neighbours_percent": 8, "can_hold_electrons": 4}], "dopant's_own_levels": [{"shell": "p", "lies": "in the gap", "mean_eV": 0.73, "range_eV": [0.24, 0.89], "filled_percent": 100, "on_the_dopant_percent": 35}], "energies_looked_at_eV": [-1.1, 7.0], "notes": ["The cell's own gap is narrower than that between these edges, since other states lie between them."]}, "agreement": "The methods agree on the number of free carriers. At the undoped lattice the gap widens in HSE06, r²SCAN, TASK and LAK."}, "run_times": ["PBEsol relaxation of a doped cell in VASP, 8 runs (60 atoms): 242 to 462 s each on 8 vCPUs (AMD EPYC, Intel Xeon).", "r²SCAN relaxation of a doped cell in VASP, 2 runs (60 atoms): 1,183 to 2,997 s each on 32 vCPUs (AMD EPYC).", "r²SCAN stress of the doped cell in VASP (60 atoms): 1,160 s on 32 vCPUs (Intel Xeon).", "r²SCAN stress of the undoped cell in VASP (60 atoms): 1,383 s on 32 vCPUs (AMD EPYC).", "r²SCAN bands of the doped cell in VASP (60 atoms): 1,098 s on 32 vCPUs (AMD EPYC).", "r²SCAN bands of the undoped cell in VASP (60 atoms): 1,016 s on 32 vCPUs (AMD EPYC).", "TASK bands of the doped cell in VASP (60 atoms): 1,218 s on 32 vCPUs (AMD EPYC).", "TASK bands of the undoped cell in VASP (60 atoms): 1,125 s on 32 vCPUs (AMD EPYC).", "LAK bands of the doped cell in VASP (60 atoms): 1,148 s on 32 vCPUs (AMD EPYC).", "LAK bands of the undoped cell in VASP (60 atoms): 1,066 s on 32 vCPUs (AMD EPYC).", "HSE06 bands of the doped cell in VASP (60 atoms): 4,006 s on 32 vCPUs (AMD EPYC).", "HSE06 bands of the undoped cell in VASP (60 atoms): 4,177 s on 32 vCPUs (AMD EPYC)."]}